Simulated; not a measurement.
{"formula": "Fe3Co", "space_group": "Fm-3m", "property": "surface energy and work function", "of": {"face": "(1 1 1)", "terminations": ["Fe, with Co at 0.82 Å beneath it as cut", "Fe, with Fe at 0.82 Å and Co at 1.64 Å beneath it as cut"]}, "method": {"name": "r²SCAN on a slab", "program": "dft", "known_error": "In our r²SCAN tests on four faces of Fe and Ni, work functions were 0.25 to 1.0 eV too low, and Fe's mean surface energy matched measurement; other magnets' are untested."}, "notes": ["The slab was started in the crystal's magnetic order, and no other was tried at the face.", "The surface stress is rough: in our test on one face of a metal, it went from 0.8 to 1.9 N/m with the mesh and the thickness.", "The moments are sizes, for each element's outermost atoms, however deep those lie. Each is within a sphere whose radius is about 0.4 of its atom's shortest bond, so a change in that bond at the face changes the value by that alone.", "The cut breaks 50.2 Fe–Fe (2.46 to 2.84 Å) and 35.8 Fe–Co (2.46 to 2.84 Å) bonds per nm², for the two new faces together.", "The slab's two sides differ, so its energy and stress are their means, and any pair of numbers is in the order of the terminations.", "The slab is bare and stoichiometric. A learned potential (PET-OMat) chose its cut and starting positions, from which r²SCAN relaxed it, with its middle held. A reconstruction may have been missed, and no other thickness was tried.", "The remaining notes are on the crystal's structure and ground state.", "r²SCAN puts the magnetic metals Cr, Fe and Co too low in energy beside many of their compounds, so one that has been made can seem unstable, most of all where that element is among its competing phases.", "r²SCAN can give a metal moments that are too large, or that the real one lacks, and can choose the wrong order."], "caution": "The crystal's structure or ground state is in some doubt; see the notes after the results.", "values": {"mean_surface_energy_J_per_m2": 2.87, "work_function_eV": [4.09, 3.67], "mean_tensile_surface_stress_averaged_over_directions_N_per_m": 1.1, "outer_atoms_move_out_from_slab_middle_A": [{"Fe": -0.13}, {"Fe": -0.1}], "moment_within_spheres_of_topmost_atoms_μB": [{"Fe": 3.09, "Co": 1.86}, {"Fe": 3.01, "Co": 2.01}], "their_moment_within_spheres_in_the_crystal_μB": [{"Fe": 2.87, "Co": 1.95}, {"Fe": 2.62, "Co": 1.95}]}, "structure": {"cell": {"a": 5.676}, "sites": [["Fe", "4a", 0, 0, 0], ["Fe", "8c", 0.25, 0.25, 0.25], ["Co", "4b", 0.5, 0.5, 0.5]], "relaxed_in": "r²SCAN", "starting_structure": "an ordered model of a disordered alloy, made by putting other elements into a structure from the Materials Project or the Crystallography Open Database and relaxing it with the learned potential PET-OMat", "slab": {"atoms": 16, "thickness_A": 13.1, "surface_cell": {"a": 4.01, "b": 4.01, "gamma": 120.0}}}, "ground_state": {"method": "r²SCAN", "program": "dft", "energy_above_hull_meV_per_atom": 17, "magnetic_order": "ferromagnetic"}, "notes_on_the_results": {"notes": ["Another cut of this face gives 2.79 J/m².", "The remaining notes are on the crystal's structure and ground state.", "Another structure of this formula, one from the Materials Project in space group P4/mmm, lies 11 meV per atom below the crystal."]}, "run_times": {"this_property": ["The learned potential PET-OMat, first guess at the structure, which DFT may not use (4 atoms): 9 s on 4 vCPUs (AMD EPYC).", "The learned potential PET-OMat, screening and relaxations of candidate slabs, 3 runs (at most 96 atoms): from 22 s (1 face) to 72 s (7 faces) on 16 vCPUs, summing to 2.0 min.", "r²SCAN relaxation in a fixed cell, 4 runs (spin-polarised, cell with vacuum): from 20 s (16 atoms, 81 k-points, 4 steps) to 82 s (32 atoms, 54 k-points, 5 steps) on 16 vCPUs (AMD EPYC), summing to 2.8 min.", "r²SCAN single point, 5 runs (spin-polarised): from 21 s (16 atoms, 196 k-points, cell with vacuum) to 92 s (32 atoms, 112 k-points, cell with vacuum) on 16 vCPUs (AMD EPYC), summing to 4.5 min.", "r²SCAN single point, 3 runs (4 atoms, spin-polarised): from 54 s (3,920 k-points) to 1.9 min (4,620 k-points) on 4 vCPUs (AMD EPYC), summing to 3.9 min.", "Together these used 2.8 vCPU-hours.", "These runs were for 4 cuts of its faces together."]}}